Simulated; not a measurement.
{"formula": "TiCu2Zn3", "space_group": "P4/mmm", "property": "altermagnetism and spin splitting", "method": {"name": "r²SCAN", "program": "dft", "known_error": "Its classing of a given order agreed with a second analysis for all 137 antiferromagnets in our tests, so it is as sure as the calculated order and structure."}, "notes": ["The remaining notes are on the crystal's structure and ground state.", "r²SCAN can give a metal moments that are too large, or that the real one lacks, and can choose the wrong order."], "caution": "The crystal's structure or ground state is in some doubt; see the notes after the results.", "structure": {"cell": {"a": 2.839, "c": 9.987}, "sites": [["Ti", "1a", 0, 0, 0], ["Cu", "2g", 0, 0, 0.3451], ["Zn", "1d", 0.5, 0.5, 0.5], ["Zn", "2h", 0.5, 0.5, 0.1913]], "relaxed_in": "r²SCAN", "starting_structure": "a calculated one from the Alexandria database"}, "values": {"is_altermagnet": false, "largest_spin_moment_within_a_sphere_μB": 0.79}, "ground_state": {"method": "r²SCAN", "program": "dft", "energy_above_hull_meV_per_atom": 22, "magnetic_order": "antiferromagnetic", "kind_of_order_is_decided_in_this_method": false}, "notes_on_the_results": {"notes": ["In the calculated order, spins are parallel out to 8.98 Å, and opposed in all of the Ti–Ti pairs at 9.99 Å and in none at 10.24 Å. The real crystal's pattern can be another.", "It isn't an altermagnet, since a translation takes one spin's atoms to the other's, which makes the two spins' bands the same at every k-point. None of the orders that were searched is one.", "The remaining notes are on the crystal's structure and ground state.", "The magnetic order is undecided, since the lowest states are too close to rank with confidence."]}}